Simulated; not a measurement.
{"step": "H in the O vacancy → the vacancy + H on a nearby anion, in a cell of charge +1", "site": "a vacancy of O", "place": "1.1 Å into the amorphous Al₂O₃ from interface 1, the upper cation-terminated (001) face of GaAs under Al₂O₃", "stack": "Al₂O₃ on Ga-terminated GaAs(001)", "series": ["the step H in the O vacancy → the vacancy + H on a nearby anion, in a cell of charge +1, at the O vacancy of amorphous Al₂O₃ in a stack of Al₂O₃ on Ga-terminated GaAs(001), by its depth at interface 1, the upper cation-terminated (001) face of GaAs under Al₂O₃"], "model": "The clean cell has 257 atoms and is 11.3 × 11.3 Å in the plane. It repeats 18 Å of GaAs and 13 Å of amorphous Al₂O₃, with no vacuum. The cell is a periodic stack of 18 Å of GaAs(001), at its own r²SCAN lattice in the plane, and 13 Å of amorphous Al₂O₃, of about 3.2 g/cm³. The channel's two faces have 31 Ga–O and 2 Ga–H bonds. The film has just enough oxygen to close every shell. The learned potentials NEP89 and PET-MAD melted the film and cooled it over about 140 ps, with restraints that kept the faces' chosen bonds, the layers and a small dipole, and kept it from crystallising. It was chosen from several such quenches for a clean gap and a weak field in the channel, in r²SCAN. r²SCAN made and undid 24 defects in it, to let it settle, and relaxed its atoms and its period. A real interface has many local structures, and this is only one model.", "method": "Plane-wave PAW DFT in our DFT code, with waves that fade out about a cutoff of 510 eV and end at 561, the one k-point (¼, ¼, ¼) and 0.01 eV of Gaussian smearing. A model of springs sketched routes for this step, with its possible partners and the sides from which they meet. A learned potential followed those, and proposed 4 routes. The meta-GGA r²SCAN took a single point at each one's top, and relaxed the ends of the lowest 1, with all atoms free in a fixed lattice. It ran a climbing-image nudged elastic band of five inner images on 1 of them. The screened hybrid HSE06 then relaxed that route's ends and band again. The values in the double range-separated hybrid HISS are single points on HSE06's structures. A charge's periodic images are removed by this study's own solution of Komsa and Pasquarello's model for layered dielectrics. A band edge is the bulk's in the same functional, lined up by the potential in its layer. Every functional's start, top and end were solved with a search for lower electronic states. This is one step at one site of one model, and another mechanism can be lower. The energies have no vibrations, tunnelling or temperature.", "known_errors": "Against 10 measured activation energies of H₂'s reaction with dangling bonds and of the H's loss, with zero-point terms, HSE06 was 0.35 eV off on average (16% of their size). That missed our marks, but beat predicting no change between like cases. The others' mean misses were: HISS 0.36 eV (17%), r²SCAN 0.39 eV (18%). At the Si and Ge of a channel, its barriers counted from H₂ in the gas were on average 0.33 eV too low (21%), and its energies to free an H atom 0.48 eV too high (18%). Some of the measured barriers count from H₂ dissolved in the oxide, which could move that first error by 0.1 eV (6%) either way. Those are all in Si, SiGe, SiC or SiO₂, and no other material's, passivant's or step's energy was checked. In 162 cases drawn at random, a wider search from another seed found a top over 0.1 eV lower in r²SCAN for 11, by up to 1.05 eV (65% of its barrier). In 124 cases, VASP's r²SCAN barrier on the same structures differed by 0.01 eV on average (0.9%).", "conventions": "The reaction energy is the end's less the start's. Each is this route's own local minimum, with the reactants or the products side by side, and their lowest form can lie well under it. Atoms keep their numbers in the clean stack, but for added ones and the site's own H, which follow those, and z runs across the layers. Each near atom is given in one periodic image, so a bond may cross the cell's edge. An IAO charge is an atom's charge in our DFT code's intrinsic atomic orbitals. This thin cell's gap is wider than the bulk's, so it can hold a carrier on atoms that it would leave in a thick layer.", "bonds_in_HSE06": {"broken": ["Ga99–H258"], "formed": ["O114–H258"]}, "barrier_eV": {"HSE06": 1.4, "HISS": 1.51, "r²SCAN": 1.39}, "reverse_barrier_eV": {"HSE06": 0.74, "HISS": 0.7, "r²SCAN": 0.64}, "reaction_energy_eV": {"HSE06": 0.66, "HISS": 0.81, "r²SCAN": 0.75}, "agreement_of_the_functionals": {"spread_of_the_barrier": "0.12 eV, or 9% of HSE06's barrier", "all_give_the_reaction_energy_one_sign": true}, "paths": {"HSE06": {"distance_along_it_angstrom": [0.0, 0.64, 1.38, 2.02, 2.73, 3.36, 3.97], "uncorrected_energy_eV": [0.0, 0.07, 0.57, 1.4, 0.81, 0.66, 0.65], "lengths_angstrom": {"Ga99–H258": [1.66, 1.64, 1.58, 1.77, 2.21, 2.5, 2.54], "O114–H258": [2.65, 2.57, 2.01, 1.29, 0.97, 0.97, 0.97], "Al167–H258": [2.4, 2.3, 2.2, 2.12, 2.27, 2.38, 2.38]}}, "r²SCAN": {"distance_along_it_angstrom": [0.0, 0.6, 1.37, 2.02, 2.68, 3.29, 3.85], "uncorrected_energy_eV": [0.0, 0.06, 0.58, 1.39, 0.91, 0.75, 0.74], "lengths_angstrom": {"Ga99–H258": [1.66, 1.63, 1.57, 1.77, 2.19, 2.5, 2.55], "O114–H258": [2.65, 2.59, 2.01, 1.29, 0.98, 0.97, 0.97], "Al167–H258": [2.39, 2.3, 2.2, 2.12, 2.26, 2.38, 2.39]}}}, "hydrogen's_vibrations_in_r²SCAN": {"moving_atoms_with_all_others_held": ["H258"], "harmonic_modes_per_cm": {"start": [655, 860, 1547], "top": ["1072i", 751, 1252], "end": [476, 987, 3484]}, "zero_point_energy_to_add_eV": {"barrier": {"H": -0.066, "D": -0.046}, "reverse_barrier": {"H": -0.182, "D": -0.129}, "reaction_energy": {"H": 0.117, "D": 0.083}}}, "rates": {"about": "Estimates as (kT/h) exp(−barrier/kT), with any zero-point term above, and with no entropy or tunnelling. They are for atoms that already lie as at that end, so the supply of a reactant isn't in them. A barrier under 0.15 eV has none, nor has a path with no top between its ends, or an end that is held or that lies over a dip. The isotope ratio is from the harmonic partition functions of the modes above. An error of 0.1 eV is a factor of 18 at 125 °C, and of 6 at 400 °C.", "forward at 125 °C": {"log10_per_second": {"HSE06": -4.0, "HISS": -5.4, "r²SCAN": -3.8}, "spread_in_decades": 1.6, "rate_over_that_with_D_for_every_moving_H": 1.9}, "forward at 400 °C": {"log10_per_second": {"HSE06": 3.2, "HISS": 2.3, "r²SCAN": 3.2}, "spread_in_decades": 0.9, "rate_over_that_with_D_for_every_moving_H": 1.6}, "reverse at 125 °C": {"log10_per_second": {"HSE06": 5.9, "HISS": 6.4, "r²SCAN": 7.1}, "spread_in_decades": 1.2, "rate_over_that_with_D_for_every_moving_H": 5.2}, "reverse at 400 °C": {"log10_per_second": {"HSE06": 9.0, "HISS": 9.3, "r²SCAN": 9.7}, "spread_in_decades": 0.7, "rate_over_that_with_D_for_every_moving_H": 2.8}}, "electrons_in_HSE06": {"gap of GaAs, eV": 1.25, "start": {"iao_charges": {"H258": -0.2, "Ga99": 0.49, "Al167": 1.33, "Al192": 1.25, "O114": -0.89}}, "top": {"iao_charges": {"H258": 0.16, "Ga99": 0.15, "Al167": 1.34, "Al192": 1.27, "O114": -0.82}, "localised orbitals over the valence edge of GaAs": [{"eV": -0.65, "spin": "both", "filling": 1.0, "largest_shares": {"H258": 0.1, "Ga99": 0.09, "As89": 0.06, "O114": 0.06}}]}, "end": {"iao_charges": {"H258": 0.39, "Ga99": 0.12, "Al167": 1.29, "Al192": 1.17, "O114": -0.74}, "localised orbitals over the valence edge of GaAs": [{"eV": -0.69, "spin": "both", "filling": 1.0, "largest_shares": {"Ga99": 0.14, "As89": 0.12, "Al192": 0.03, "As73": 0.03}}]}}, "ends_in_HSE06": {"start": [{"atom": "H258", "bonds_angstrom": {"Ga99": 1.66}}, {"atom": "Ga99", "bonds_angstrom": {"H258": 1.66, "O107": 1.952, "As89": 2.451, "As96": 2.463}, "bond_angles_degrees": [93.8, 93.8, 105.0, 107.1, 126.1, 133.3]}, {"atom": "Al167", "bonds_angstrom": {"O114": 1.699, "O163": 1.806, "O152": 1.818, "O168": 1.838}, "bond_angles_degrees": [96.1, 98.2, 101.3, 108.5, 117.7, 127.0]}, {"atom": "Al192", "bonds_angstrom": {"O135": 1.868, "O255": 1.917, "O189": 1.924, "O168": 1.927, "O110": 1.937}}, {"atom": "O114", "bonds_angstrom": {"Al167": 1.699, "Ga102": 1.811}, "bond_angles_degrees": [136.1]}], "end": [{"atom": "H258", "bonds_angstrom": {"O114": 0.968}}, {"atom": "Ga99", "bonds_angstrom": {"O107": 1.988, "As89": 2.577, "As96": 2.685}, "bond_angles_degrees": [85.2, 91.6, 118.1]}, {"atom": "Al167", "bonds_angstrom": {"O163": 1.79, "O114": 1.808, "O168": 1.816, "O152": 1.842}, "bond_angles_degrees": [88.7, 95.5, 99.5, 104.3, 123.5, 130.0]}, {"atom": "Al192", "bonds_angstrom": {"O135": 1.875, "O168": 1.933, "O189": 1.947, "O255": 1.951, "O110": 1.953}}, {"atom": "O114", "bonds_angstrom": {"H258": 0.968, "Al167": 1.808, "Ga102": 1.992}, "bond_angles_degrees": [105.2, 114.7, 139.9]}]}, "near_atoms_in_HSE06_angstrom": {"start": {"H258": [1.23, 0.5, 0.73], "O114": [-0.9, -0.93, 0.07], "Ga99": [1.3, 1.13, -0.8], "Al167": [-0.29, -1.12, 1.64], "Ga102": [-1.85, -1.94, -1.1], "O168": [1.42, -1.59, 2.12], "O163": [-1.19, -0.01, 2.74], "As96": [-0.37, 2.19, -2.27], "As89": [2.46, -0.56, -2.14], "O116": [-0.78, 3.15, 0.76], "Al192": [2.64, -0.1, 2.1], "O107": [2.04, 2.83, -0.21], "O152": [-1.21, -2.63, 2.1], "O189": [1.39, 0.44, 3.46], "As93": [-3.18, -0.47, -2.44], "O135": [3.03, 1.72, 2.2], "Al147": [-3.02, 0.34, 2.72], "O110": [3.92, -0.97, 0.92], "Al200": [-2.91, -2.63, 1.58], "Al240": [1.69, 2.22, 3.3], "Al210": [-0.25, 0.4, 4.28], "O105": [-3.15, -3.04, -0.12], "Al226": [1.96, -2.59, 3.48], "Al170": [-0.54, -3.77, 3.21], "O218": [0.47, -2.92, 4.39]}, "top, those over 0.1 Å from the start": {"H258": [0.0, 0.0, 0.0], "Ga99": [1.19, 1.12, -0.69], "Al167": [-0.3, -1.15, 1.76]}, "end, those over 0.1 Å from the start": {"H258": [-0.94, -0.08, -0.39], "O114": [-1.03, -0.93, 0.06], "Ga99": [1.35, 1.0, -0.33], "Al167": [-0.22, -1.03, 1.67], "Ga102": [-2.0, -2.1, -1.24], "As96": [-0.32, 2.05, -2.16], "O152": [-1.18, -2.57, 2.01]}}, "run_times": ["r²SCAN relaxation in our DFT code (257 atoms): 99 s on 16 vCPUs (AMD EPYC).", "r²SCAN single point with a search for lower states in our DFT code (257 atoms): 109 s on 32 vCPUs (AMD EPYC).", "sketches of the reaction's routes from a model of springs: 3 s on 2 vCPUs (AMD EPYC).", "searches for saddles and their ends with a learned potential, and not DFT (257 atoms): 67 s on one shared H100.", "r²SCAN single point in our DFT code, 4 runs (257 atoms): 107 to 231 s each on 16 vCPUs (Intel Xeon).", "r²SCAN relaxation of a reaction's end in our DFT code, 2 runs (257 atoms): 156 to 221 s each on 16 vCPUs (AMD EPYC, Intel Xeon 6975P-C).", "r²SCAN elastic band in our DFT code (257 atoms): 1,251 s on 32 vCPUs (AMD EPYC).", "r²SCAN single point with a search for lower states in our DFT code, 3 runs (257 atoms): 18 to 25 s each on one H100.", "HSE06 relaxation in our DFT code (257 atoms): 25 s on one H200.", "HSE06 single point with a search for lower states in our DFT code (257 atoms): 46 s on one H200.", "HSE06 relaxation of a reaction's end in our DFT code (257 atoms): 221 s on 32 vCPUs (Intel Xeon).", "HSE06 relaxation of a reaction's end in our DFT code (257 atoms): 23 s on one H100.", "HSE06 elastic band in our DFT code (257 atoms): 161 s on one H100.", "HSE06 single point with a search for lower states in our DFT code, 3 runs (257 atoms): 50 to 59 s each on one H100.", "HISS single point with a search for lower states in our DFT code, 3 runs (257 atoms): 67 to 82 s each on one H100.", "HISS single point with a search for lower states in our DFT code (257 atoms): 120 s on one H200.", "r²SCAN displacements of hydrogen in our DFT code, 3 runs (257 atoms): 218 to 551 s each on 16 vCPUs (AMD EPYC, Intel Xeon)."]}